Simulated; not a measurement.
{"formula": "BaPtAsO6", "space_group": "P312", "property": "plasma frequency and Fermi velocity", "method": {"name": "r²SCAN", "program": "The DFT code and BoltzTraP2 26.3.1", "known_error": "In our tests on 28 metals, its plasma frequencies missed the measured ones by 13% in the median and were mostly too high, most of all in the magnets Fe and FeSn, at 1.7 and 2.6 times the measured."}, "notes": ["BoltzTraP2 interpolated the bands from 1177 irreducible k-points. The sums over the Fermi surface are at 300 K, without spin–orbit coupling, averaged over magnetic domains. The plasma frequency is Drude's, unscreened. All electrons are taken to have one mean free path λ, which isn't calculated. Correlations that make electrons heavier are left out.", "These are the figures of the magnetic order that is given, and can change much with that order.", "The remaining notes are on the crystal's structure and ground state.", "Without a U, r²SCAN can turn an insulating oxide or halide with moments into a metal.", "r²SCAN can give a metal moments that are too large, or that the real one lacks, and can choose the wrong order."], "caution": "Some of these results are doubtful; see the notes after them.", "structure": {"cell": {"a": 5.089, "c": 5.825}, "sites": [["Ba", "1a", 0, 0, 0], ["Pt", "1d", "1/3", "2/3", 0.5], ["As", "1f", "2/3", "1/3", 0.5], ["O", "6l", 0.3887, 0.0195, 0.6814]], "relaxed_in": "r²SCAN", "starting_structure": "a calculated one from the Alexandria database"}, "values": {"plasma_frequency_eV": 0.45, "rms_fermi_velocity_1e5_m_per_s": 1.03, "resistivity_times_mean_free_path_1e-16_ohm_m2": 272, "lowest_plasma_frequency_eV": 0.25, "highest_plasma_frequency_eV": 0.52, "resistivity_times_mean_free_path_along_best_axis_1e-16_ohm_m2": 210, "resistivity_times_mean_free_path_along_worst_axis_1e-16_ohm_m2": 663, "spin_polarisation_of_current_percent": -100}, "ground_state": {"method": "r²SCAN", "program": "dft", "energy_above_hull_meV_per_atom": 75, "magnetic_order": "ferromagnetic", "kind_of_order_is_decided_in_this_method": false}, "notes_on_the_results": {"notes": ["The plasma frequency is 0.52 eV in the ab plane and 0.25 along c, with a root mean square of 0.45.", "The resistivity times λ is 210 × 10⁻¹⁶ Ω m² in the ab plane and 663 along c, with a harmonic mean of 272.", "The mean plasma frequency is 0.01 eV for the majority spin and 0.45 eV for the minority spin, which add in squares. In these sums the two spins have 0.00 and 0.11 states per eV and atom. With one relaxation time, the current's spin polarisation is 100%, in favour of the minority spin.", "In this method it has few carriers, whose number rests on a slight overlap of the bands, so these figures are only rough.", "The remaining notes are on the crystal's structure and ground state.", "The magnetic order is undecided, since the lowest states are too close to rank with confidence.", "A distortion to a lower symmetry strains the crystal by up to 1.5% and shifts atoms by up to 0.04 Å, which is averaged out in the structure that is given."]}, "run_times": {"this_property": ["r²SCAN single point with band energies, 6 runs (9 atoms, 672 k-points, spin-polarised): from 43 s (bands at 320 k-points) to 86 s (bands at 589 k-points) on 16 vCPUs (AMD EPYC), summing to 6.3 min.", "BoltzTraP2, band interpolation and Boltzmann transport, 3 runs (9 atoms, 5 bands): from 4 s (172 irreducible k-points) to 8 s (1,177 irreducible k-points) on 4 vCPUs (AMD EPYC), summing to 17 s.", "Together these used 1.7 vCPU-hours."]}}